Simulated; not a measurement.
{"formula": "BaPd2Au", "space_group": "R-3m", "property": "orbital make-up of the electronic states", "method": {"name": "r²SCAN, with Löwdin's projections of the states", "program": "our DFT code", "known_error": "In our tests on 61 crystals, our DFT code and VASP agreed within 0.05 eV on a centre and 1 point on a share nine times in ten, but another choice of orbitals often changes a share by 10 to 60% of itself, and typically moves a centre by 0.1 eV, or by 0.3 for an early metal's d and 0.7 for a metal's p."}, "notes": ["Our DFT code projects the states on free atoms' orbitals, made orthogonal by Löwdin's method, and our own script averages over energy, so counts and shares are approximate.", "A shell's centre is the mean energy of the middle 80% of its filled states, over all its element's atoms, and its marks are the means around their 10% and 90% points. Its count includes its share of the bonds, so a formally empty shell has one too.", "Energies are from the Fermi level, and states are counted down to −12 eV, or −17 for Ba 5p. A shell may have gaps between its marks, so its centre is a mean and needn't be a level. Weight in a distant band can pull a mark far out, and the centre too.", "Densities of states are of both spins, and are converged to about 5%, except beside narrow peaks and in dips. Those at the Fermi level are averaged over about 0.1 eV, so beside a steep edge they take in its tail.", "The empty d shell of Ba is projected on for the shares, and not for the counts.", "The d shell of Ba is wide enough to take in part of the neighbours' states, so its weight at the Fermi level can be too high.", "These states are calculated without spin–orbit coupling, which would split Au 5d and Ba 5p."], "caution": "Some of these results are doubtful; see the notes after them.", "values": {"filled_shells": {"Ba 5p": {"electrons_per_atom": 6.0, "centre_eV": -13.73, "lower_mark_eV": -13.8, "upper_mark_eV": -13.5}, "Pd 4d": {"electrons_per_atom": 9.5, "centre_eV": -2.45, "lower_mark_eV": -4.5, "upper_mark_eV": -1.2}, "Au 5d": {"electrons_per_atom": 9.7, "centre_eV": -4.28, "lower_mark_eV": -5.4, "upper_mark_eV": -2.1}}, "states_at_the_fermi_level_per_eV_per_atom": 0.31, "mean_states_per_eV_per_atom_in_ranges_from_the_fermi_level": {"−1.5 to 0 eV": 0.78, "−0.3 to 0 eV": 0.34, "0 to 0.3 eV": 0.34, "0 to 1.5 eV": 0.42}, "shares_at_the_fermi_level_percent": {"Pd 4d": 30, "Ba 5d": 19, "Au 5d": 7, "the rest": 44}, "states_at_the_fermi_level_per_eV_per_atom_of_its_element": {"Ba 5d": 0.24, "Pd 4d": 0.19, "Au 5d": 0.088}}, "structure": {"cell": {"a": 4.668, "c": 15.715}, "sites": [["Ba", "3a", 0, 0, 0], ["Pd", "6c", 0, 0, 0.189], ["Au", "3b", 0, 0, 0.5]], "relaxed_in": "r²SCAN", "starting_structure": "a calculated one from the Alexandria database"}, "ground_state": {"method": "r²SCAN", "program": "our DFT code", "energy_above_hull_meV_per_atom": 59, "magnetic_order": "none"}, "notes_on_the_results": {"notes": ["Within 1.5 eV of the Fermi level the density of states, per eV and atom and averaged over about 0.1 eV, is highest (1.77) at −1.45 eV. Within 1.5 eV of the Fermi level it is lowest (0.31) at the Fermi level.", "The rest of the states lies in shells that aren't named, such as most elements' outer s, or in no orbital, as between the atoms. At the Fermi level it is so large that the named shells are a poor description. Most metals' empty p shells aren't projected on, so their neighbours' counts and shares take in part of that weight.", "The remaining notes are on the crystal's structure and ground state.", "The crystal lies 59 meV per atom above another structure of this formula, one built by analogy with a form of SrPd₂Au, in space group R-3m too but with its atoms arranged differently."]}, "run_times": {"this_property": ["Our DFT code, r²SCAN single point with density of states, 2 runs (4 atoms, 9×9×9 k-mesh, 17×17×17 k-mesh for the density of states): 67 to 68 s each on 4 vCPUs (Intel Xeon).", "Of these, the runs added for the analysis of the shells (methods run: r²SCAN) used 4.5 vCPU-minutes.", "Of these, the runs added for the analysis of the Fermi level (methods run: r²SCAN) used 4.5 vCPU-minutes.", "A calculation may also rest on runs that weren't added for it."]}}